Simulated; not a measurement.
{"formula": "NiCo2FeSe6", "space_group": "R3", "property": "magnetic ground state among collinear orders", "method": {"name": "r²SCAN", "program": "dft", "known_error": "On metals of V to Ni other than oxides and halides in our tests, it told rightly whether a magnet has a net moment or is an antiferromagnet in 82 of 96, made strong magnets' net moments 14% too large on average, and gave moments to 13 of 22 that have no magnetic order. Its competing phases and elements may have used any of our builds. Put on one zero, their energies agreed within 0.13 meV per atom in nine of ten, but about one magnetic run in fifty ended in another state."}, "notes": ["The moments are spins alone, and a site's is that within a sphere whose radius is about 0.4 of its atom's shortest bond.", "A label such as Co1 counts that element's sites, in the structure's order.", "The polarisation is averaged over about 0.1 eV.", "Moments that are too large can reverse the polarisation's sign, as they do in iron.", "In our tests r²SCAN made most magnetic metals' net moments too large, a few by over half. A weak moment can be several times too large, and even a large one may not be real.", "Without a U, r²SCAN can turn an insulating sulfide or selenide with moments into a metal, as r²SCAN did GaV₄S₈ in our tests, though most such metals had no gap in HSE06 either."], "caution": "Some of these results are doubtful; see the notes after them.", "values": {"magnetic_order": "ferromagnetic", "kind_of_order_is_decided_in_this_method": false, "net_moment_μB_per_formula_unit": 3.03, "magnetisation_T": 0.21, "site_moments_μB": {"Ni": 0.5, "Co1": 0.38, "Co2": 0.45, "Fe": 2.05, "Se1": -0.04, "Se2": -0.04}, "spin_polarisation_at_fermi_level_percent": 13, "list_of_orders": [{"order": "parallel spins", "energy_meV_per_magnetic_atom": 0}, {"order": "spins opposed in all of the Co2–Fe pairs at 2.96 Å, all of the Co1–Ni pairs at 3.02 Å, 1/3 of the Fe–Ni pairs at 4.38 Å, 1/3 of the Co1–Co2 pairs at 4.39 Å and 1/3 at 4.42 Å (0.4 μB on Ni)", "energy_meV_per_magnetic_atom": 7.5}, {"order": "spins opposed in all of the Co2–Fe pairs at 2.96 Å (0.1 μB on Ni, 0.5 μB on only half of the Co and 2.5 μB on Fe)", "energy_meV_per_magnetic_atom": 12.9}]}, "structure": {"cell": {"a": 6.148, "c": 15.624}, "sites": [["Ni", "3a", 0, 0, 0], ["Co", "3a", 0, 0, 0.1933], ["Co", "3a", 0, 0, 0.6917], ["Fe", "3a", 0, 0, 0.5025], ["Se", "9b", -0.0031, 0.3092, 0.0964], ["Se", "9b", 0.0224, 0.6703, 0.2628]], "relaxed_in": "r²SCAN", "starting_structure": "a calculated one from the Alexandria database"}, "ground_state": {"method": "r²SCAN", "program": "dft", "energy_above_hull_meV_per_atom": 107}, "notes_on_the_results": {"notes": ["By their coarse meshes of k-points, the list's energies can be several meV off.", "The search of magnetic orders also led to another form, with space group P1 and 17.40 Å³ per atom, which is 4 meV per atom lower. That form is ferromagnetic, with moments of up to 2.71 μB within atomic spheres.", "The magnetic order is undecided, since the lowest states are too close to rank with confidence. One of them has opposed spins and no net moment, and the values are for another.", "This is the lowest state, but for one that is told of below, found from 42 collinear starts. The list's distances and energies, per Ni or Co or Fe atom, are from rougher runs with fewer k-points, on the structure relaxed from parallel spins. With the two compared states relaxed and with the full k-points, the best other state lies 0.7 meV per Ni or Co or Fe atom higher. The list leaves out further states, from +15.5 up.", "The best other state, which lay at +7.5 meV per Ni or Co or Fe atom in the rougher runs, has relaxed into a structure that differs from the ground state's by a strain of up to 1.9% and shifts of up to 0.07 Å. A start with parallel spins that is relaxed from there ends in another form, 4 meV per atom below the one whose results are given here. So the difference between the orders holds a change of structure, and isn't only a coupling of the spins.", "The Ni, Co and Fe ions lie on a symmetry axis and, by a rough count from the net moment, may have their d level partly filled. Uniform strains that split it led to no clearly lower state, but no run started from a Jahn–Teller distortion that alternates from ion to ion. So r²SCAN could have missed a gap that needs such a distortion, or an order of the orbitals or charges."]}}